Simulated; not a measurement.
{"material": "amorphous Al₄₆Zr₃₈Hf₁₆ oxide", "nominal_atomic_percent": {"Al": 16.61, "Hf": 5.78, "O": 63.9, "Zr": 13.72}, "how_its_cells_were_made": "The learned potential PET-MAD-S 1.6 cooled 6 melts of about 99 atoms (starting temperature 3300 to 4300 K) at 73 to 94 K/ps, with its pressure corrected to DFT's, to 45% of their starting temperature, and then to 300 K in a few ps. VASP, in r²SCAN+rVV10 without spin, then relaxed each glass's atoms and volume at 0 K. Springs kept the hot anions from pairing. So fast a quench leaves more disorder than a real glass has, and the composition may really crystallise or unmix.", "cell": "Number 3 of 6. One cell's values scatter about the glass's.", "atoms_in_the_cell": {"Al": 18, "Hf": 5, "O": 65, "Zr": 14}, "structure": {"method": "A learned potential's quench, last relaxed in r²SCAN+rVV10 by our DFT code.", "cubic_cell_side_angstrom": 10.797, "positions_angstrom": {"Al": [[7.94, 10.79, 4.34], [4.59, 0.9, 2.27], [5.06, 1.82, 5.11], [8.74, 9.93, 1.82], [5.29, 6.03, 1.67], [6.69, 4.87, 3.93], [6.01, 9.05, 0.6], [2.64, 2.06, 10.78], [5.13, 8.12, 9.02], [7.32, 1.97, 2.59], [7.36, 1.74, 7.66], [2.19, 7.94, 3.21], [5.79, 9.72, 6.15], [3.23, 9.79, 0.46], [6.05, 8.74, 3.22], [3.09, 6.17, 7.4], [2.52, 2.93, 7.59], [3.01, 10.02, 5.8]], "Hf": [[7.2, 7.3, 6.5], [3.65, 5.19, 4.58], [6.16, 2.76, 10.44], [5.99, 4.23, 6.81], [8.56, 4.78, 8.59]], "O": [[10.57, 10.39, 1.79], [4.06, 6.76, 8.85], [7.64, 9.76, 0.42], [8.57, 0.68, 2.76], [7.05, 5.97, 7.95], [8.49, 2.5, 1.21], [7.14, 5.54, 5.48], [3.72, 5.74, 0.95], [4.1, 3.01, 10.68], [1.54, 6.87, 8.22], [2.58, 6.3, 3.19], [7.93, 6.03, 2.79], [3.51, 2.67, 6.14], [5.8, 8.6, 7.48], [9.67, 10.46, 4.91], [3.82, 1.52, 3.74], [8.88, 7.77, 5.49], [10.44, 3.92, 9.03], [7.44, 10.33, 6.04], [5.9, 1.82, 1.51], [6.02, 2.12, 6.61], [10.62, 1.4, 10.46], [2.15, 6.1, 5.85], [6.24, 4.82, 0.84], [8.99, 1.06, 7.63], [1.87, 4.73, 10.42], [3.02, 9.17, 7.33], [3.36, 0.67, 0.92], [5.87, 8.39, 4.93], [6.5, 7.75, 10.09], [9.31, 8.19, 1.37], [0.3, 8.64, 6.52], [0.23, 10.61, 8.06], [5.22, 5.76, 3.39], [7.88, 3.78, 10.12], [7.57, 3.63, 3.12], [9.06, 6.04, 10.37], [9.94, 6.04, 7.72], [0.8, 6.58, 0.88], [4.56, 0.04, 5.77], [0.61, 1.49, 3.42], [4.56, 5.73, 6.39], [4.61, 9.29, 10.31], [5.36, 3.74, 4.79], [10.6, 8.13, 9.75], [0.41, 8.31, 3.18], [6.53, 1.14, 4.08], [7.91, 3.44, 7.33], [5.85, 7.7, 1.8], [6.64, 1.37, 9.2], [1.64, 2.76, 1.23], [5.27, 10.01, 2.18], [1.82, 9.62, 10.26], [7.8, 9.2, 3.29], [0.99, 2.68, 6.71], [2.85, 4.55, 8.11], [2.33, 3.91, 3.69], [10.42, 4.22, 1.7], [10.46, 5.99, 4.36], [2.55, 9.11, 4.4], [2.13, 1.96, 9.04], [1.69, 0.34, 5.49], [5.45, 3.99, 8.79], [8.44, 8.55, 8.08], [2.51, 8.79, 1.71]], "Zr": [[0.6, 10.32, 3.94], [0.38, 5.84, 9.65], [1.69, 4.86, 1.73], [1.38, 8.99, 8.37], [9.41, 9.91, 6.92], [9.27, 7.28, 3.49], [8.36, 4.54, 1.26], [0.55, 8.61, 0.86], [3.91, 4.91, 9.9], [10.75, 1.87, 8.55], [8.49, 8.02, 10.09], [1.94, 2.28, 4.81], [0.19, 6.66, 6.17], [10.48, 2.01, 1.52]]}}, "density": {"method": "The volume that VASP's r²SCAN+rVV10 gave after the learned potential's quench.", "known_error": "It was 4% from the measured density (root mean square) in 45 oxide glasses and dense films.", "g_per_cm3": 4.87}, "thermal_conductivity": {"method": "Calculated by the harmonic theory of Allen and Feldman, in r²SCAN+rVV10 without spin, by our plane-wave PAW DFT code. That relaxed the cell's atoms again at its volume, to 0.003 eV/Å, and found its force constants by perturbation theory, at 500 eV and Γ. They were interpolated to 4×4×4 wavevectors, with the long-ranged forces of the Born charges. A mode's diffusivity sums its couplings to the others by the heat flux, and we gave that sum's delta function a Gaussian's standard deviation of 1.3 meV, which is four spacings of the lower half of the modes. The modes have Bose–Einstein statistics, and the structure is frozen at every temperature. Anharmonicity, the long free paths of sound waves, any electrons' heat and a film's interfaces are left out.", "known_error": "It usually reads low, and it failed its check on films. For about 55 bulk oxide glasses at room temperature, it gave a median 0.8 of the measured value, and 0.65 to 1.1 for eight in ten. About a quarter of those were measured as diffusivities, which we multiplied by our own heat capacities. For 19 oxide and nitride films the median was 0.8 too, but that range was 0.5 to 1.6, and it predicted the changes between one laboratory's films no better than assuming none. In–Zn and In–Ga–Zn oxides read 0.45 to 0.75, and no oxide of Hf or Zr could be checked. Other temperatures are nearly unchecked, and the cold values can be much lower still, as Si₃N₄'s was at 100 K.", "at_300_k_w_per_m_k": 0.961, "along_x_y_and_z_at_300_k_w_per_m_k": [0.902, 0.85, 1.13], "by_temperature_w_per_m_k": {"100 K": 0.413, "150 K": 0.616, "200 K": 0.769, "250 K": 0.881, "300 K": 0.961, "400 K": 1.06, "500 K": 1.12, "600 K": 1.16}}, "dielectric_response": {"method": "Perturbation theory in r²SCAN+rVV10 by our DFT code, on a shifted 2×2×2 mesh, with the ions' part from the harmonic modes at Γ. One soft mode can dominate that part in a cell.", "known_error": "These weren't themselves checked against measurements. In 356 oxide cells both constants were a median 2% above those of a method in VASP, whose static constant erred by about 25% against measured oxides. That one was 1.6 to 1.8 times too high for five of nine films with much La or Zr, and only 0.4 to 0.6 of the four highest measured constants, those of Nb₂O₅, SrTa₂O₆, LaLuO₃ and a bismuth borate.", "electronic_dielectric_constant": 3.64, "static_dielectric_constant": 13.5, "mean_born_charges_e": {"Al": 2.88, "Hf": 4.66, "O": -2.19, "Zr": 4.81}}, "run_times": ["r²SCAN+rVV10 relaxation, perturbation theory with a field and Allen–Feldman sums in our DFT code (102 atoms): 519 s on 16 vCPUs (AMD EPYC)."]}